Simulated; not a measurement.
{"formula": "KGaH4", "space_group": "Pnma", "property": "lattice thermal conductivity", "of": {"temperature_K": 300}, "method": {"name": "the phonons' Boltzmann equation with three-phonon, four-phonon and isotope scattering, and wave-like tunnelling between branches, on forces from r²SCAN", "program": "Our DFT code, phono3py 4.13 and FourPhonon 1.3, with our own scripts for the force constants", "known_error": "In our tests near 300 K, some in PBEsol, crystals that were too anharmonic for this method or had imaginary modes came out at 0.3 to 4 times the measured value."}, "notes": ["Wavevectors q are in the reciprocal axes of the conventional cell.", "The remaining notes are on the crystal's structure and ground state.", "The gap in r²SCAN is typically 20 to 30% too narrow, by our tests."], "caution": "Some of these results are doubtful; see the notes after them.", "structure": {"cell": {"a": 8.944, "b": 5.511, "c": 7.213}, "sites": [["K", "4c", 0.1793, 0.25, 0.1651], ["Ga", "4c", 0.0668, 0.25, 0.6905], ["H", "4c", 0.1998, 0.25, 0.546], ["H", "4c", 0.4078, 0.25, 0.904], ["H", "8d", 0.0835, 0.0175, 0.8198]], "relaxed_in": "r²SCAN", "starting_structure": "a measured one, of the deuterated compound, from the Crystallography Open Database"}, "values": {"conductivity_W_per_m_K": null}, "ground_state": {"method": "r²SCAN", "program": "our DFT code", "energy_above_hull_meV_per_atom": 0, "magnetic_order": "none"}, "notes_on_the_results": {"notes": ["The conductivity isn't settled, since the calculation gives its phonons a mean width of 25.5% of their frequencies, counting none as over 100%, which is too wide for the method, whose limit is 8%. That width may be the method's error, since the crystal has stiff bonds, with phonons up to 1904 cm⁻¹, and where such bonds swing, as in a molecular ion, this method can overstate four-phonon scattering. Without four-phonon scattering, whose calculated rates are unsure once they are so high, the mean width would be 4.0%. The fitted force constants give no imaginary phonon.", "The solution itself came to 0.96 W/(m K), as a mean over directions. That and the figures below may be far off, and count as no values. In our tests, crystals that were too anharmonic mostly came out at 0.4 to 0.9 times their measured conductivities, but CuI at 4 times. The force constants were fitted to the forces in 58 randomly displaced supercells, with Born charges found by perturbation theory in our DFT code with r²SCAN.", "By direction, the solution came to 1.11 W/(m K) along a, 0.89 along b and 0.87 along c.", "The heat capacity is 1.57 MJ/(m³ K). In displacements as large as classical thermal motion's, the cubic forces are 24% of the harmonic ones. The strongest bonds set that figure, which says little of a loosely held atom. Over all the modes, most of which carry little heat, the phonons' widths are on average 25.5% of their frequencies, and would be 4.0% without four-phonon scattering. Four-phonon collisions make 41% of the scattering of those that carry the heat.", "Half of the heat is carried by phonons below 36 cm⁻¹, and nine tenths below 89, in a spectrum that reaches 1904 and whose widest gap runs from 852 to 1770. Half is carried by free paths of over 4.3 nm, in modes that hold 1.5% of the heat capacity. Half is carried by phonons that are faster than 1.7 km/s, and half by those that live longer than 2.1 ps. These medians follow whichever modes still carry the heat, so more scattering can raise them.", "By frequency, in steps of 20 cm⁻¹ from zero, the shares of the heat are 13, 41, 23, 11, 4 and 3%, with 5% above 120. By branch, counted from the lowest at each wavevector, the first 6 carry 23, 20, 24, 4, 5 and 2%, and the other 66 together 22%.", "These are the 8 modes with the largest shares of the heat on this mesh of 245 wavevectors, each with its number of equivalent wavevectors, its frequency, speed and lifetime, and their joint share: branch 3 at q = (1/5, 0, 0), ×2, 24 cm⁻¹, 3.2 km/s, 11 ps, 5.1%; branch 3 at q = (1/5, 0, 1/7), ×4, 32 cm⁻¹, 3.0 km/s, 4.6 ps, 3.2%; branch 3 at q = (0, 0, 1/7), ×2, 24 cm⁻¹, 3.5 km/s, 6.0 ps, 2.6%; branch 3 at q = (0, 1/7, 1/7), ×4, 32 cm⁻¹, 2.8 km/s, 4.1 ps, 2.6%; branch 1 at q = (1/5, 1/7, 1/7), ×8, 21 cm⁻¹, 1.7 km/s, 6.4 ps, 2.6%; branch 3 at q = (1/5, 1/7, 1/7), ×8, 42 cm⁻¹, 2.9 km/s, 1.8 ps, 2.1%; branch 2 at q = (0, 0, 1/7), ×2, 13 cm⁻¹, 1.9 km/s, 16 ps, 2.0%; branch 2 at q = (1/5, 0, 1/7), ×4, 21 cm⁻¹, 2.1 km/s, 6.0 ps, 2.0%. The modes nearest Γ also stand for the longer waves that the mesh misses, so their shares, and those of the lowest frequencies, depend on the mesh. The four-phonon rates are sampled at random, so the lifetime and share of a mode that is scattered mostly that way can be far off.", "It would be 46% higher without four-phonon scattering, the same with one isotope of each element, and the same by relaxation times, which treat every collision as resisting the flow. Tunnelling between modes gives 60% of it, or 0.57 W/(m K), which is left out of the shares of the heat above. Our own correction for the longest sound waves, which phono3py's mesh samples poorly, gives 6% of the conductivity. In grains of 100 nm, whose walls scatter every phonon, it is 0.93 W/(m K), or 97% as much. That includes 0.57 W/(m K) of tunnelling, which was calculated again with the walls' scattering added to the modes' widths. Of the heat in those grains, tunnelling aside, half is carried below 39 cm⁻¹ and nine tenths below 92, and the lowest three branches carry 65%. With tunnelling, the conductivity within such a grain is 1.07 W/(m K) along a, 0.87 along b and 0.84 along c. Tunnelling isn't calculated again for the mean values without four-phonon scattering and with one isotope of each element, but is held at 0.57 W/(m K).", "By the fitted force constants, the lowest optical mode at Γ is 50 cm⁻¹, moving the atoms mostly along a, with 67% of its kinetic energy on Ga and 27% on K; and the lowest mode of the waves that double the cell, at q = (0, 0, 1/2), is 33 cm⁻¹, moving the atoms mostly along b, with 61% of its kinetic energy on Ga and 36% on K. Under 40 cm⁻¹ the fit can be off by tens of cm⁻¹, and can hide a weak instability. A mode can be low because its atoms are heavy, so these shares needn't show which atom is held most loosely.", "At 300 K its phonons are strongly damped. Heat then also shifts their frequencies, which is left out, and can change the value by a third or more. The widths and the four-phonon share may be too high, and the conductivity too low, since the crystal has stiff bonds, with phonons up to 1904 cm⁻¹, and where such bonds swing, as in a molecular ion, this method can overstate four-phonon scattering. Hydrogen's zero-point motion is large, and its effect on the force constants is left out. In our test, r²SCAN gave LiH 1.5 times its measured conductivity, and NaH 3 times a pressed pellet's.", "A separate calculation of its harmonic spectrum, by frozen waves, found no imaginary mode at its own wavevectors.", "The remaining notes are on the crystal's structure and ground state.", "An estimate puts this formula's other structure higher. It rests on a stored DFT result in ABINIT's r²SCAN, shifted by a fit to the scale of our DFT code's r²SCAN. Only the shift depends on a structure that a learned potential relaxed."]}, "run_times": {"this_property": ["Drawing of randomly displaced supercells: 3 s on 4 vCPUs (Intel Xeon).", "Our DFT code, r²SCAN single point, 62 runs: from 7 s (72 atoms, 6 k-points) to 28 s (120 atoms, 12 k-points) on 16 vCPUs (AMD EPYC), summing to 13 min.", "Our DFT code, r²SCAN DFPT permittivity and Born charges with their ground state (24 atoms, 36 k-points, further k-points of its own for the field's response): 9 s on 16 vCPUs (AMD EPYC).", "phono3py and FourPhonon, phonon Boltzmann transport with three-phonon scattering and randomly sampled four-phonon processes, after a fit of force constants to given forces (24 atoms, 245 three-phonon q-points): 5.3 min on 16 vCPUs (Intel Xeon).", "Together these used 5.0 vCPU-hours."]}}